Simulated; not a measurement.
{"formula": "Ni5Ir2Zn", "space_group": "Fmm2", "property": "plasma frequency and Fermi velocity", "method": {"name": "r²SCAN", "program": "The DFT code and BoltzTraP2 26.3.1", "known_error": "In our tests on 28 metals, its plasma frequencies missed the measured ones by 13% in the median and were mostly too high, most of all in the magnets Fe and FeSn, at 1.7 and 2.6 times the measured."}, "notes": ["BoltzTraP2 interpolated the bands from 2744 irreducible k-points. The sums over the Fermi surface are at 300 K, without spin–orbit coupling. The plasma frequency is Drude's, unscreened. All electrons are taken to have one mean free path λ, which isn't calculated. Correlations that make electrons heavier are left out.", "These are the figures of the magnetic order that is given, and can change much with that order.", "The remaining notes are on the crystal's structure and ground state.", "r²SCAN can give a metal moments that are too large, or that the real one lacks, and can choose the wrong order."], "structure": {"cell": {"a": 5.186, "b": 8.345, "c": 8.788}, "sites": [["Ni", "4a", 0, 0, 0], ["Ni", "8b", 0.25, 0.25, 0.0804], ["Ni", "8d", 0.2459, 0, 0.2492], ["Ir", "8c", 0, 0.2453, 0.8284], ["Zn", "4a", 0, 0, 0.5051]], "relaxed_in": "r²SCAN", "starting_structure": "a calculated one from the Alexandria database"}, "values": {"plasma_frequency_eV": 4.28, "rms_fermi_velocity_1e5_m_per_s": 2.71, "resistivity_times_mean_free_path_1e-16_ohm_m2": 9.19, "lowest_plasma_frequency_eV": 3.73, "highest_plasma_frequency_eV": 4.92, "resistivity_times_mean_free_path_along_best_axis_1e-16_ohm_m2": 7.08, "resistivity_times_mean_free_path_along_worst_axis_1e-16_ohm_m2": 12.6, "spin_polarisation_of_current_percent": 51}, "ground_state": {"method": "r²SCAN", "program": "dft", "energy_above_hull_meV_per_atom": 39, "magnetic_order": "ferromagnetic"}, "notes_on_the_results": {"notes": ["The plasma frequency is 4.92 eV along a, 4.11 along c and 3.73 along b, with a root mean square of 4.28.", "The resistivity times λ is 7.08 × 10⁻¹⁶ Ω m² along a, 9.45 along c and 12.6 along b, with a harmonic mean of 9.19.", "The mean plasma frequency is 3.72 eV for the majority spin and 2.13 eV for the minority spin, which add in squares. In these sums the two spins have 0.30 and 0.83 states per eV and atom, with root-mean-square velocities of 4.56 and 1.58 × 10⁵ m/s. With one relaxation time, the current's spin polarisation is 51%, in favour of the majority spin."]}, "run_times": {"this_property": ["r²SCAN single point with band energies, 12 runs (8 atoms, 10×10×10 k-mesh, spin-polarised): from 33 s (bands at 136 k-points) to 55 s (bands at 549 k-points) on 16 vCPUs (AMD EPYC), summing to 8.9 min.", "BoltzTraP2, band interpolation and Boltzmann transport, 4 runs (8 atoms): from 9 s (16 bands, 136 irreducible k-points) to 50 s (17 bands, 2,744 irreducible k-points) on 4 vCPUs (Intel Xeon), summing to 87 s.", "Together these used 2.5 vCPU-hours."]}}